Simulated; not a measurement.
{"formula": "Ti4In2CN", "space_group": "P-3m1", "property": "Bader charges", "method": {"name": "r²SCAN, with Bader's analysis of the density", "program": "our DFT code", "known_error": "In our tests on over 100 crystals, our DFT code's and VASP's mean charges of an element differed by 0.01 e in the median, and by about 0.3 e at most, in perchlorates, where our DFT code's match a calculation with all the electrons."}, "notes": ["Sites are numbered by element in the order of the structure's list, and are given only where an element's atoms differ by 0.05 e or more.", "A Bader charge is not an oxidation state: in a salt it's usually smaller, and in an alloy it also counts how the atoms share the space.", "Our own script averages the atoms' charges, and gives any maximum of the density on a bond between two like atoms of a non-metal or metalloid to those atoms.", "Electrons between the atoms, as in an electride, count as an atom's unless the density has a maximum there."], "values": {"mean_charges_e": {"Ti": 1.45, "In": -0.85, "C": -2.12, "N": -1.97}, "charges_of_unlike_sites_e": {"Ti1": 1.48, "Ti2": 1.42}, "mean_basin_volumes_Å3": {"Ti": 10.3, "In": 25.4, "C": 13.6, "N": 12.1}}, "structure": {"cell": {"a": 3.113, "c": 13.99}, "sites": [["Ti", "2d", "1/3", "2/3", 0.0797], ["Ti", "2d", "1/3", "2/3", 0.4228], ["In", "2d", "1/3", "2/3", 0.7479], ["C", "1a", 0, 0, 0], ["N", "1b", 0, 0, 0.5]], "relaxed_in": "r²SCAN", "starting_structure": "a calculated one, made by putting other elements into a structure from the Materials Project or the Crystallography Open Database and relaxing it with the learned potential PET-OMat"}, "ground_state": {"method": "r²SCAN", "program": "our DFT code", "energy_above_hull_meV_per_atom": 0, "magnetic_order": "none"}, "run_times": {"this_property": ["Our DFT code, r²SCAN single point with Bader charges (8 atoms, 972 k-points): 17 s on 4 vCPUs (AMD EPYC)."]}}